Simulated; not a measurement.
{"formula": "Y2NiPt3Al2", "space_group": "P3m1", "property": "Bader charges", "method": {"name": "r²SCAN, with Bader's analysis of the density", "program": "our DFT code", "known_error": "In our tests on over 100 crystals, our DFT code's and VASP's mean charges of an element differed by 0.01 e in the median, and by about 0.3 e at most, in perchlorates, where our DFT code's match a calculation with all the electrons."}, "notes": ["Sites are numbered by element in the order of the structure's list, and are given only where an element's atoms differ by 0.05 e or more.", "A Bader charge is not an oxidation state: in a salt it's usually smaller, and in an alloy it also counts how the atoms share the space.", "Our own script averages the atoms' charges, and gives any maximum of the density on a bond between two like atoms of a non-metal or metalloid to those atoms.", "Electrons between the atoms, as in an electride, count as an atom's unless the density has a maximum there.", "The values leave out spin–orbit coupling."], "values": {"mean_charges_e": {"Y": 1.79, "Ni": -0.92, "Pt": -2.08, "Al": 1.78}, "charges_of_unlike_sites_e": {"Pt1": -1.97, "Pt2": -2.34, "Pt3": -1.92, "Al1": 1.64, "Al2": 1.92}, "mean_basin_volumes_Å3": {"Y": 14.5, "Ni": 18.1, "Pt": 27.4, "Al": 8.1}}, "structure": {"cell": {"a": 4.272, "c": 9.193}, "sites": [["Y", "1a", 0, 0, 0], ["Y", "1b", "1/3", "2/3", 0.4925], ["Ni", "1a", 0, 0, 0.3172], ["Pt", "1a", 0, 0, 0.6588], ["Pt", "1b", "1/3", "2/3", 0.179], ["Pt", "1b", "1/3", "2/3", 0.8266], ["Al", "1c", "2/3", "1/3", 0.248], ["Al", "1c", "2/3", "1/3", 0.7446]], "relaxed_in": "r²SCAN", "starting_structure": "a calculated one from the Open Quantum Materials Database"}, "ground_state": {"method": "r²SCAN", "program": "our DFT code", "energy_above_hull_meV_per_atom": 58, "magnetic_order": "none"}, "run_times": {"this_property": ["Our DFT code, r²SCAN single point with Bader charges (8 atoms, 882 k-points): 45 s on 4 vCPUs (AMD EPYC)."]}}